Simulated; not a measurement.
{"property": "segregation of a dopant, solute or vacancy to a planar fault", "host": "Rh", "host_structure": "fcc", "fault": "intrinsic stacking fault on (1 1 1)", "guest": "Pt on a site of Rh", "series": ["Guests on sites of Rh at the intrinsic stacking fault on (1 1 1) in fcc Rh"], "definition": "A segregation energy is that of the cell with the guest at a site, less that with it at the reference, 12.1 Å from the fault's middle. A negative one means that the fault binds the guest.", "method": "r²SCAN, with plane waves and PAW, in a fixed periodic cell of 132 sites, in which the faults lie 24 Å apart and the guest 9.3 Å from its images. The learned potential PET-MAD, which knows no charge, relaxed 15 starts, with the guest or its neighbours pushed off each site. r²SCAN relaxed every atom, from each ideal site, keeping each start's symmetry. The plane waves faded out smoothly about a cutoff of 570 eV, with Gaussian smearing of 0.2 eV, and energies are taken to zero width. It was relaxed on 4×4×1 k-points, and its energy is on 7×7×2. The DFT code's search for lower electronic states ran on each final structure, on the coarser mesh, and included magnetic ones. PBEsol and RPBE repeated the main sites as single points on r²SCAN's structures, at 360 and 360 eV. The structures were scaled by 0.995 for PBEsol and 1.014 for RPBE, which brings the pure host to that functional's own volume. There is no spin–orbit coupling, and no vibration or temperature. Neighbours are listed out to 3.28 Å, or to 1.22 times the nearest one's distance if that is more.", "known_errors": "No segregation energy has been checked directly. The changes that they imply in an intrinsic fault's energy missed their check against four measured alloys of Cu and Ag, with 5 to 10% of solute: all fell, as measured, but the median error was 75% (8 mJ/m²), and the three of Cu fell too far. Wider or longer cells, or denser k-meshes, moved the energies of ten substitutional solutes in nonmagnetic elemental metals by 0.005 eV (5%) on average, and at most by 0.02. Larger cells weren't tried in compounds. A search with three times the starts and no symmetry changed one of 13 cases drawn at random, none of them an interstitial, by over 0.01 eV. That was Ni in TiN, by 0.06, which can leave its site in several directions. A metal's expansion is an estimate, corrected by the finer mesh's stress and a guessed stiffness, and can differ by 0.05 Å from its relaxed structure's.", "segregation_energy_on_the_site_nearest_the_fault's_middle_eV": {"r2SCAN": 0.03, "PBEsol": 0.035, "RPBE": 0.029}, "agreement": "The methods agree on the sign. They span 0.006, or 19% of their mean size.", "lowest_site_near_the_fault": {"height_ang": -5.49, "segregation_energy_eV": {"r2SCAN": 0.007, "PBEsol": 0.005, "RPBE": 0.005}}, "sites": [{"height_ang": -1.11, "segregation_energy_eV": {"r2SCAN": 0.03, "PBEsol": 0.035, "RPBE": 0.029}, "r2SCAN": {"without_the_guest": {"stacking": "hexagonal", "neighbours_ang": "9 Rh at 2.687, 3 Rh at 2.702", "bader_charge_e": -0.01}, "neighbours_ang": "9 Rh at 2.705, 3 Rh at 2.723", "move_off_the_site_ang": 0.0, "bader_charge_e": -0.33, "segregation_on_the_coarser_mesh_eV": 0.033}}, {"height_ang": -3.3, "segregation_energy_eV": {"r2SCAN": 0.032, "PBEsol": 0.028, "RPBE": 0.026}, "r2SCAN": {"without_the_guest": {"stacking": "cubic", "neighbours_ang": "6 Rh at 2.684, 6 Rh at 2.688", "bader_charge_e": 0.01}, "neighbours_ang": "9 Rh at 2.704, 3 Rh at 2.706", "move_off_the_site_ang": 0.0, "bader_charge_e": -0.31, "segregation_on_the_coarser_mesh_eV": 0.024}}, {"height_ang": -5.49, "segregation_energy_eV": {"r2SCAN": 0.007, "PBEsol": 0.005, "RPBE": 0.005}, "r2SCAN": {"without_the_guest": {"stacking": "cubic", "neighbours_ang": "3 Rh at 2.683, 9 Rh at 2.688", "bader_charge_e": 0.0}, "neighbours_ang": "12 Rh at 2.707", "move_off_the_site_ang": 0.0, "bader_charge_e": -0.32, "segregation_on_the_coarser_mesh_eV": -0.001}}, {"height_ang": -9.88, "segregation_energy_eV": {"r2SCAN": -0.002}, "r2SCAN": {"without_the_guest": {"stacking": "cubic", "neighbours_ang": "12 Rh at 2.688", "bader_charge_e": 0.0}, "neighbours_ang": "12 Rh at 2.706", "move_off_the_site_ang": 0.0, "bader_charge_e": -0.32, "segregation_on_the_coarser_mesh_eV": -0.001}}, {"height_ang": 12.07, "role": "the reference", "stands_at_eV": 0.0, "r2SCAN": {"without_the_guest": {"stacking": "cubic", "neighbours_ang": "12 Rh at 2.688", "bader_charge_e": 0.0}, "neighbours_ang": "12 Rh at 2.706", "move_off_the_site_ang": 0.0, "bader_charge_e": -0.32}}], "change_in_the_fault's_energy_for_each_percent_of_those_sites_mJ_per_m2": {"about": "It's an estimate for dilute guests spread at random, with no segregation. One part sums the energies on the 6 atomic planes of Rh nearest the fault, and is uncertain by about 0.8, from the reference alone. The other is from the fault's own stress, as each per cent changes the lattice by +0.038%, taken as alike along all axes.", "r2SCAN": 2.9, "its_parts": {"from_the_sites": 3.5, "from_the_lattice": -0.6}}, "relaxation_volume_at_the_reference_from_the_cell's_pressure_r2SCAN_ang3": 1.6, "clean_fault_r2SCAN": {"energy_mJ_per_m2": 248, "expansion_along_the_normal_ang": 0.0, "volume_for_each_site_ang3": 13.73}, "perfect_crystal_r2SCAN": {"space_group": "Fm-3m (225)", "unstrained_cell_to_which_the_indices_refer": {"a_ang": 3.801, "b_ang": 3.801, "c_ang": 3.801, "alpha": 90.0, "beta": 90.0, "gamma": 90.0}, "bulk_modulus_at_fixed_shape_and_sites_GPa": 281}, "structures_r2SCAN": {"about": "The atoms are those nearest the guest, in Å from it, with z along the fault's normal.", "cell_ang": [[8.063, -4.655, 0.0], [0.0, 9.311, 0.0], [0.0, 0.0, 24.144]], "at_a_height_of_-1.11_ang": ["Pt 0.000 0.000 0.000", "Rh 1.351 2.342 0.002", "Rh 2.704 -0.001 0.002", "Rh -1.353 -2.341 0.002", "Rh 1.353 -2.341 0.002", "Rh -2.704 -0.001 0.002", "Rh -1.351 2.342 0.002", "Rh 1.354 0.782 -2.209", "Rh 0.000 -1.564 -2.209", "Rh -1.354 0.782 -2.209", "Rh 1.351 0.780 2.232", "Rh 0.000 -1.559 2.232", "Rh -1.351 0.780 2.232", "Rh -2.687 -1.552 -2.192", "Rh 2.687 -1.552 -2.192", "Rh 0.000 3.103 -2.192", "Rh -2.688 -1.552 2.216", "Rh 2.688 -1.552 2.216", "Rh 0.000 3.104 2.216", "Rh 0.000 0.000 4.408", "Rh -1.345 -0.776 -4.386", "Rh 0.000 1.553 -4.386", "Rh 1.345 -0.776 -4.386", "Rh 4.031 2.327 0.002", "Rh 0.000 -4.655 0.002", "Rh -4.031 2.327 0.002", "Rh 1.344 -3.882 -2.192", "Rh -2.690 3.105 -2.192", "Rh 1.344 -3.881 2.216", "Rh -2.689 3.105 2.216"], "at_the_reference": ["Pt 0.000 0.000 0.000", "Rh 1.353 2.343 0.000", "Rh 2.705 0.000 0.000", "Rh -1.353 -2.343 0.000", "Rh 1.353 -2.343 0.000", "Rh -2.705 0.000 0.000", "Rh -1.353 2.343 0.000", "Rh 1.353 0.781 -2.211", "Rh -1.353 -0.781 2.211", "Rh 1.353 -0.781 2.211", "Rh 0.000 -1.562 -2.211", "Rh 0.000 1.562 2.211", "Rh -1.353 0.781 -2.211", "Rh 2.688 1.552 2.197", "Rh -2.688 -1.552 -2.197", "Rh 0.000 -3.104 2.197", "Rh 2.688 -1.552 -2.197", "Rh -2.688 1.552 2.197", "Rh 0.000 3.104 -2.197", "Rh 4.032 2.328 0.000", "Rh 0.000 4.655 0.000", "Rh 4.032 -2.328 0.000", "Rh 2.690 -3.105 2.197", "Rh 1.344 -3.882 -2.197", "Rh -1.344 3.882 2.197", "Rh -2.690 3.105 -2.197", "Rh 1.345 0.776 4.395", "Rh -1.345 -0.776 -4.395", "Rh 0.000 -1.553 4.395", "Rh 1.345 -0.776 -4.395"]}, "run_times": ["r²SCAN relaxation of the perfect crystal, in the DFT code (1 atoms): 13 s on 8 vCPUs (AMD EPYC).", "r²SCAN relaxation of a fault, with single points of it and of the perfect crystal, in the DFT code (11 atoms): 267 s on 16 vCPUs (AMD EPYC).", "a search of a guest's sites and forms on the learned potential PET-MAD (132 atoms): 82 s on 16 vCPUs (AMD EPYC).", "r²SCAN runs of the wide cell without a guest, in the DFT code, 2 runs (132 atoms): 90 to 260 s each on 16 vCPUs (AMD EPYC).", "r²SCAN relaxation and single point of a guest at one site, in the DFT code, 5 runs (132 atoms): 2,110 to 4,229 s each on 16 vCPUs (AMD EPYC).", "PBEsol search for the perfect crystal's volume, in the DFT code (1 atoms): 7 s on 8 vCPUs (AMD EPYC).", "PBEsol single points on r²SCAN's structures, in the DFT code, 4 runs (132 atoms): 405 to 724 s each on 16 vCPUs (AMD EPYC).", "RPBE search for the perfect crystal's volume, in the DFT code (1 atoms): 8 s on 8 vCPUs (AMD EPYC).", "RPBE single points on r²SCAN's structures, in the DFT code, 4 runs (132 atoms): 391 to 886 s each on 16 vCPUs (AMD EPYC)."]}